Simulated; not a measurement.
{"formula": "CuInHfS4", "space_group": "Imma", "property": "point defect", "of": {"defect": "Hf on In's site"}, "method": {"name": "HSE06 supercell at one k-point, with the atoms held where r²SCAN left them after a search in PBEsol, and corrected for its size", "program": "VASP 6.6.1, with our DFT code for the band gap and the permittivities, and pydefect 0.10.1 for the correction"}, "notes": ["Only the nearest neighbours are listed, so longer bonds may be left out.", "A shallow level's depth isn't the hybrid's own, since the model takes its mass and permittivity from the study in r²SCAN.", "The remaining notes are on the crystal's structure and ground state.", "r²SCAN puts Cu's and Ag's filled d levels too high, so such a compound's gap is typically 0.6 to 1.1 eV too narrow, and can close."], "caution": "Some of these results are doubtful; see the notes after them.", "values": {"host_band_gap_eV": 1.3, "stable_charges": [1, 0], "further_charges_may_be_stable": true, "transition_levels": [{"charges": "+1/0", "above_valence_band_eV": 1.29, "below_conduction_band_eV": 0.01, "kind": "shallow donor"}]}, "structure": {"cell": {"a": 7.321, "b": 7.398, "c": 10.643}, "sites": [["Cu", "4e", 0, 0.25, 0.6203], ["In", "4a", 0, 0, 0], ["Hf", "4c", 0.25, 0.25, 0.25], ["S", "8h", 0, 0.0093, 0.2546], ["S", "8i", 0.2469, 0.25, 0.0085]], "relaxed_in": "r²SCAN", "starting_structure": "a calculated one from the Alexandria database"}, "ground_state": {"method": "r²SCAN", "program": "our DFT code", "energy_above_hull_meV_per_atom": 26, "magnetic_order": "none"}, "notes_on_the_results": {"notes": ["Charges from +1 to −1 were calculated, in a supercell of 56 atoms whose images lie 10.4 Å apart. There, at one mean-value k-point, away from Γ, VASP relaxed eleven defect structures with PBEsol, and then, with r²SCAN, the best at each charge that the defect held. A relaxation stops, often at its first step in the second functional, once it is predicted to gain under 4 meV more in the first or 8 meV in the second, and that gain is counted. One that runs out of steps may have up to 50 meV left. The size correction (after Kumagai and Oba) uses a static permittivity of 16 to 31 by axis, from our DFT code's perturbation theory with r²SCAN. That functional gives this crystal a direct gap of only 0.54 eV, so the permittivity is a rough one, from a coarse k-mesh that avoids the points of high symmetry.", "VASP then ran HSE06 on two of the defect's structures and on the perfect cell, with the atoms held. Those are the states that were stable in r²SCAN or might become so, with any other spin that lay lowest in PBEsol but that neither of the two could hold, and the hybrid hasn't tested any other charge. The valence-band top is the perfect cell's highest level, moved by r²SCAN's step from its k-point to the true top, and the gap of 1.3 eV is HSE06's by our DFT code. These values leave out spin–orbit coupling, which hardly changes the ground state's gap.", "As the Fermi level rises through the gap, the defect's charge goes from +1 to 0. (+1/0) is shallow: no deeper state of its electron was found, and a hydrogen-like model with a calculated band mass of 0.36 free-electron masses binds it by roughly 0.01 eV. No negative state was found to be stable in the gap.", "Counting from the valence-band top, the study from r²SCAN's energies, in the same gap, has (+1/0) shallow, about 0.01 eV from the conduction-band bottom by a hydrogen-like model.", "At a charge of +1, it has 6 S at 2.54 to 2.58 Å, where In had 6 S at 2.59 to 2.71 Å.", "Where Hf has a partly filled d or f shell, its levels are less sure, since its structures and spins come from semilocal functionals, and a hybrid too can misplace such a shell. At a charge of −1 the extra electrons spread widely from each of the search's usual starting structures that settled in PBEsol, whose conduction band lies too low. So four distorted starting structures were relaxed again at a k-point where that band lies 0.36 eV higher. None gave a settled structure with those electrons localised in the gap. A DX centre isn't ruled out."], "on_the_method": {"known_error": "This sort of defect wasn't checked systematically, but donors' levels deeper than 0.1 eV were 0.3 eV from measured ones on average, and anion vacancies' 0.5 eV."}}, "run_times": {"this_property": ["Our DFT code, r²SCAN single point (14 atoms, 45 k-points): 16 s on 4 vCPUs (Intel Xeon).", "Our DFT code, HSE06 single point (14 atoms, 4×4×4 k-mesh): 1.7 min on 16 vCPUs (Intel Xeon).", "Our DFT code, r²SCAN single point with band energies (14 atoms, 4×4×4 k-mesh, bands at 4 k-points): 14 s on 4 vCPUs (Intel Xeon).", "Our DFT code, r²SCAN DFPT permittivity and Born charges with their ground state (14 atoms, 3×3×3 k-mesh): 4.8 min on 16 vCPUs (Intel Xeon).", "Our DFT code, r²SCAN DFPT Γ-point phonons with their ground state (14 atoms, 3×3×3 k-mesh): 13 min on 16 vCPUs (Intel Xeon).", "pydefect, finite-size charge corrections, 13 runs: 2 to 3 s each on 4 vCPUs, summing to 32 s.", "Its runs, timed or not, include those on the perfect crystal, and the semilocal search for the defect's structures."]}}